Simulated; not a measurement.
{"material": "amorphous In₂Ti₂O₇ on Si", "family": "amorphous insulators on silicon, germanium and other cubic channels", "design": {"channel": "Si", "host": "Ti", "guest": "In", "share": 0.5, "nitrogen": 0}, "what": "one cell of amorphous In₂Ti₂O₇", "formula": "In20Ti20O70", "method": "Quenched from the melt with the learned potential PET-MAD, which also gave the vibrations, and relaxed with its cell in r²SCAN (our DFT code). The gap with vibrations is from one snapshot, so its difference from the gap at rest is noisy. A gap is at Γ. It passes over one filled level for every 20 anions, and up to as many empty ones that are spread over fewer than ten atoms. The optical permittivity is from r²SCAN in VASP.", "check_against_measurements": {"summary": "This method failed its check, against internal photoemission from one group on 12 channels and photoemission from seven groups on silicon. Between channels, a change in the insulator's conduction edge over the channel's valence edge was 0.68 eV off (root mean square), where 0.5 was allowed and predicting no change gives 0.70. A change of insulator was 0.69 eV off for electrons, against 0.64, and 0.87 for holes, against 0.92. Without silica, both were about twice as far off as predicting no change. Against internal photoemission, the conduction edges of insulators other than silica lay 0.5 eV too low on silicon, on average, and 0.5 eV too high on germanium. Barriers for holes were 0.7 eV too high on average, and Al₂O₃'s and HfO₂'s on silicon 0.9 to 2.3 eV too high. Nine of the alloy channels weren't compared, SiGe among them. The channel's gap, which the barrier for electrons subtracts, is unchecked, as are the density, the permittivity and the bonds.", "properties": {}}, "caveats": ["By our own rule, a cell is partly crystallised if its cations' strongest Bragg peak is over half a perfect crystal's. Glassy ones have 0.15 to 0.4 of it, and some lie between.", "The hybrid's gaps of these glasses can miss those of real films by about 2 eV either way. Silica's is 9.9 eV against a measured 8.9 (Afanas'ev and Stesmans, 2000)."], "quench_ps": 15.0, "partly_crystallised": false, "density_g_cm3": 5.089, "optical_permittivity_zz": 4.527, "gap_ev": {"r2scan": 2.835, "hse06": 3.865, "dielectric_dependent_pbe0": 4.337, "dielectric_dependent_pbe0_with_vibrations": 4.225}, "cations": {"In": {"anions_around": 5.3, "median_bond_angstrom": 2.135}, "Ti": {"anions_around": 5.35, "median_bond_angstrom": 1.914}}, "largest_force_left_ev_angstrom": 0.042, "structure_from_learned_potential": {"lattice_angstrom": [[11.243, 0.0, 0.0], [0.0, 11.243, 0.0], [0.0, 0.0, 11.243]], "sites_fractional": [["In", 0.7879, 0.1935, 0.1864], ["O", 0.7754, 0.3333, 0.0366], ["O", 0.2107, 0.0644, 0.1196], ["In", 0.6327, 0.4515, 0.6091], ["O", 0.2493, 0.7983, 0.1388], ["O", 0.6201, 0.4104, 0.2167], ["O", 0.7769, 0.0279, 0.2778], ["Ti", 0.5833, 0.5647, 0.1612], ["O", 0.4897, 0.9651, 0.1895], ["O", 0.7331, 0.8092, 0.3383], ["O", 0.3217, 0.625, 0.4184], ["O", 0.1794, 0.8647, 0.8825], ["O", 0.6445, 0.1391, 0.0769], ["O", 0.8296, 0.156, 0.8237], ["Ti", 0.3003, 0.2562, 0.4388], ["In", 0.8803, 0.701, 0.2749], ["Ti", 0.8533, 0.4718, 0.0733], ["O", 0.1336, 0.6306, 0.9345], ["In", 0.5796, 0.7892, 0.6857], ["Ti", 0.7394, 0.4452, 0.3269], ["O", 0.4221, 0.6772, 0.9465], ["In", 0.4035, 0.9731, 0.481], ["In", 0.1786, 0.9184, 0.255], ["O", 0.9923, 0.5015, 0.1518], ["Ti", 0.4646, 0.1308, 0.2127], ["O", 0.584, 0.0254, 0.4553], ["O", 0.4016, 0.3454, 0.7372], ["O", 0.235, 0.8949, 0.4359], ["O", 0.5459, 0.1899, 0.8603], ["Ti", 0.1189, 0.2863, 0.6329], ["Ti", 0.1044, 0.1779, 0.1992], ["O", 0.2516, 0.3722, 0.555], ["O", 0.0368, 0.4261, 0.6178], ["O", 0.0704, 0.9323, 0.6609], ["In", 0.4249, 0.7989, 0.0878], ["In", 0.0723, 0.0343, 0.5001], ["O", 0.3874, 0.9352, 0.9659], ["Ti", 0.0939, 0.434, 0.2719], ["O", 0.1277, 0.285, 0.7949], ["O", 0.4595, 0.5887, 0.732], ["O", 0.0674, 0.0583, 0.9081], ["Ti", 0.0454, 0.9274, 0.8143], ["In", 0.5827, 0.3085, 0.0117], ["O", 0.3036, 0.0928, 0.846], ["O", 0.8786, 0.6211, 0.6786], ["In", 0.1484, 0.4555, 0.8754], ["In", 0.9768, 0.2209, 0.9211], ["Ti", 0.4204, 0.5185, 0.3672], ["Ti", 0.4239, 0.968, 0.8015], ["O", 0.9646, 0.4069, 0.9148], ["In", 0.8326, 0.4882, 0.7981], ["O", 0.6463, 0.4599, 0.7961], ["O", 0.744, 0.9241, 0.0147], ["Ti", 0.5496, 0.5895, 0.8672], ["Ti", 0.2366, 0.0131, 0.9612], ["In", 0.8983, 0.8043, 0.626], ["O", 0.586, 0.1933, 0.2961], ["Ti", 0.7607, 0.9791, 0.4394], ["O", 0.904, 0.8454, 0.8152], ["O", 0.9298, 0.7549, 0.101], ["O", 0.5866, 0.9509, 0.7979], ["O", 0.7667, 0.5688, 0.1874], ["O", 0.0286, 0.6942, 0.5491], ["O", 0.353, 0.114, 0.3336], ["O", 0.4478, 0.2302, 0.5124], ["O", 0.8176, 0.4047, 0.6296], ["O", 0.4995, 0.8055, 0.496], ["O", 0.0635, 0.758, 0.2878], ["O", 0.5797, 0.5982, 0.3481], ["O", 0.1728, 0.3126, 0.1279], ["O", 0.7232, 0.8537, 0.5722], ["O", 0.8517, 0.3455, 0.2736], ["Ti", 0.3547, 0.4731, 0.653], ["O", 0.3871, 0.8274, 0.733], ["O", 0.6541, 0.7116, 0.8424], ["Ti", 0.6033, 0.1946, 0.4609], ["Ti", 0.4819, 0.208, 0.7095], ["O", 0.8222, 0.5811, 0.9573], ["O", 0.3054, 0.4394, 0.9767], ["O", 0.8319, 0.5702, 0.4158], ["O", 0.2089, 0.1559, 0.5371], ["O", 0.7702, 0.1356, 0.4902], ["O", 0.0715, 0.0536, 0.3122], ["O", 0.2303, 0.5539, 0.7285], ["O", 0.4243, 0.5419, 0.1907], ["O", 0.4247, 0.0574, 0.6557], ["O", 0.966, 0.1806, 0.1101], ["O", 0.4239, 0.2613, 0.1128], ["In", 0.6883, 0.0637, 0.9069], ["In", 0.8209, 0.22, 0.6475], ["O", 0.627, 0.2388, 0.6417], ["O", 0.5938, 0.7361, 0.1314], ["O", 0.5713, 0.4959, 0.0088], ["O", 0.4645, 0.4746, 0.5261], ["In", 0.1638, 0.7021, 0.4328], ["O", 0.6497, 0.6369, 0.5821], ["In", 0.6684, 0.9101, 0.181], ["In", 0.1056, 0.6721, 0.1101], ["Ti", 0.9489, 0.5407, 0.5461], ["In", 0.2782, 0.7029, 0.8343], ["O", 0.9134, 0.9344, 0.4816], ["O", 0.0632, 0.5225, 0.4003], ["O", 0.995, 0.1805, 0.6032], ["O", 0.6677, 0.3591, 0.4462], ["In", 0.8092, 0.7647, 0.956], ["O", 0.3448, 0.374, 0.3263], ["O", 0.2062, 0.5273, 0.2008], ["Ti", 0.315, 0.4057, 0.1264], ["Ti", 0.628, 0.722, 0.4492], ["O", 0.1203, 0.2785, 0.3378]]}, "structure_after_r2scan": {"lattice_angstrom": [[11.401, -0.148, -0.009], [-0.148, 11.087, -0.152], [-0.009, -0.152, 11.295]], "sites_fractional": [["In", 0.7887, 0.1926, 0.1839], ["O", 0.7784, 0.3334, 0.0314], ["O", 0.2131, 0.0618, 0.122], ["In", 0.6372, 0.4518, 0.6058], ["O", 0.2543, 0.7915, 0.1451], ["O", 0.6237, 0.4062, 0.209], ["O", 0.7728, 0.0305, 0.2783], ["Ti", 0.5802, 0.5656, 0.1635], ["O", 0.4864, 0.9625, 0.1876], ["O", 0.7295, 0.8109, 0.3383], ["O", 0.3193, 0.6186, 0.4226], ["O", 0.1745, 0.8693, 0.8789], ["O", 0.6444, 0.1378, 0.0781], ["O", 0.8315, 0.1506, 0.8204], ["Ti", 0.3133, 0.2526, 0.4493], ["In", 0.8821, 0.7105, 0.2767], ["Ti", 0.848, 0.4779, 0.0725], ["O", 0.1381, 0.6322, 0.9389], ["In", 0.5763, 0.7839, 0.6894], ["Ti", 0.7383, 0.4483, 0.3245], ["O", 0.4244, 0.676, 0.9414], ["In", 0.4067, 0.9649, 0.4886], ["In", 0.1956, 0.9214, 0.2596], ["O", 0.9886, 0.5064, 0.1487], ["Ti", 0.4541, 0.127, 0.2164], ["O", 0.5843, 0.0206, 0.4539], ["O", 0.4155, 0.3542, 0.739], ["O", 0.2408, 0.8881, 0.439], ["O", 0.5505, 0.1913, 0.8624], ["Ti", 0.1188, 0.2918, 0.6297], ["Ti", 0.0936, 0.1707, 0.1975], ["O", 0.2582, 0.3723, 0.5609], ["O", 0.0412, 0.4334, 0.618], ["O", 0.0653, 0.9377, 0.6567], ["In", 0.423, 0.7986, 0.0845], ["In", 0.067, 0.0346, 0.4955], ["O", 0.3803, 0.9334, 0.9653], ["Ti", 0.082, 0.4312, 0.267], ["O", 0.1293, 0.2866, 0.7888], ["O", 0.4721, 0.5988, 0.7257], ["O", 0.0725, 0.0674, 0.9076], ["Ti", 0.0456, 0.9344, 0.8108], ["In", 0.5815, 0.3077, 0.0247], ["O", 0.3093, 0.0987, 0.8502], ["O", 0.8812, 0.6243, 0.6778], ["In", 0.1508, 0.4567, 0.8743], ["In", 0.974, 0.2233, 0.9225], ["Ti", 0.4176, 0.5143, 0.3695], ["Ti", 0.4234, 0.9711, 0.8055], ["O", 0.9658, 0.4094, 0.9099], ["In", 0.8367, 0.4902, 0.7958], ["O", 0.651, 0.4655, 0.7911], ["O", 0.7413, 0.9255, 0.0161], ["Ti", 0.5562, 0.5902, 0.8671], ["Ti", 0.2363, 0.0189, 0.9606], ["In", 0.895, 0.8065, 0.6241], ["O", 0.5761, 0.1897, 0.2981], ["Ti", 0.7594, 0.9765, 0.439], ["O", 0.9041, 0.8519, 0.815], ["O", 0.9326, 0.7603, 0.1035], ["O", 0.5832, 0.9485, 0.8011], ["O", 0.7637, 0.5752, 0.1874], ["O", 0.0261, 0.6971, 0.5457], ["O", 0.349, 0.1023, 0.3399], ["O", 0.4544, 0.2269, 0.5178], ["O", 0.8216, 0.4059, 0.6246], ["O", 0.4993, 0.7985, 0.5031], ["O", 0.0666, 0.7567, 0.2892], ["O", 0.5784, 0.5951, 0.3472], ["O", 0.1659, 0.3026, 0.1232], ["O", 0.7215, 0.8582, 0.5733], ["O", 0.8497, 0.3511, 0.2701], ["Ti", 0.3641, 0.4786, 0.6556], ["O", 0.3819, 0.8302, 0.7321], ["O", 0.658, 0.7154, 0.8467], ["Ti", 0.6076, 0.1909, 0.46], ["Ti", 0.4893, 0.2117, 0.7137], ["O", 0.8235, 0.5842, 0.9555], ["O", 0.3019, 0.4328, 0.9788], ["O", 0.8324, 0.5746, 0.4125], ["O", 0.2048, 0.1584, 0.5311], ["O", 0.7696, 0.1381, 0.4874], ["O", 0.0728, 0.0438, 0.3091], ["O", 0.2407, 0.5543, 0.7333], ["O", 0.4246, 0.5289, 0.1936], ["O", 0.4269, 0.0588, 0.6594], ["O", 0.9578, 0.1716, 0.1061], ["O", 0.4198, 0.2561, 0.1152], ["In", 0.6896, 0.0643, 0.9075], ["In", 0.8242, 0.2195, 0.6477], ["O", 0.6321, 0.2386, 0.6414], ["O", 0.5866, 0.7352, 0.135], ["O", 0.5734, 0.4974, 0.0076], ["O", 0.468, 0.4728, 0.5233], ["In", 0.1634, 0.6981, 0.4316], ["O", 0.6567, 0.6377, 0.5795], ["In", 0.664, 0.9116, 0.1808], ["In", 0.1044, 0.6722, 0.1138], ["Ti", 0.9487, 0.5406, 0.5447], ["In", 0.2777, 0.7104, 0.8391], ["O", 0.9091, 0.9317, 0.4771], ["O", 0.0596, 0.5201, 0.3995], ["O", 0.9941, 0.1828, 0.5986], ["O", 0.6679, 0.3592, 0.4416], ["In", 0.8173, 0.7704, 0.958], ["O", 0.3394, 0.3637, 0.3302], ["O", 0.2031, 0.5194, 0.2026], ["Ti", 0.3075, 0.3975, 0.126], ["Ti", 0.6293, 0.7231, 0.4513], ["O", 0.0875, 0.276, 0.3274]]}, "run_times": ["r²SCAN and HSE06 on the channel's crystal in our DFT code (8 atoms): 26 s on 16 vCPUs (Intel Xeon).", "melt, quench and vibrations of the glass with PET-MAD, 6 runs (110 atoms): 2,303 to 4,123 s each on 4 vCPUs (AMD EPYC).", "r²SCAN relaxation of the glass in our DFT code, 6 runs (110 atoms): 194 to 642 s each on 16 vCPUs (AMD EPYC).", "levels of the glass in our DFT code, once with HSE06 and twice with dielectric-dependent PBE0, 6 runs (110 atoms): 297 to 494 s each on 16 vCPUs (AMD EPYC).", "melt and quench of the insulator on the channel with PET-MAD, 10 runs (225 atoms): 686 to 1,303 s each on 16 vCPUs (AMD EPYC, Intel Xeon).", "r²SCAN relaxation of the stack in our DFT code, 10 runs (225 atoms): 194 to 489 s each on 16 vCPUs (AMD EPYC, Intel Xeon)."]}